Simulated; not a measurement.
{"material": "perovskite SrTiO₃ with 1 Sc for Ti and 1 Nb for Ti in 4 formula units, in the lowest arrangement found, stress-free", "wanted": "its permittivity, soft modes and gap, as a capacitor's dielectric", "series": ["perovskite SrTiO₃ with n times 1 Sc for Ti and 1 Nb for Ti, in the lowest arrangement found, stress-free: the share changes", "perovskite SrTiO₃ with 1 M for Ti and 1 Nb for Ti in 4 formula units, in the lowest arrangement found, stress-free: M changes", "perovskite SrTiO₃ with 1 Sc for Ti and 1 M for Ti in 4 formula units, in the lowest arrangement found, stress-free: M changes", "perovskite SrTiO₃ with 1 Sc for Ti in 4 formula units, made neutral, in the lowest arrangement found, stress-free: what makes it neutral changes"], "method": "Plane-wave PAW DFT in VASP 6.6.1 (a patched build, r10), at 0 K and without spin, in a neutral periodic cell, Sr₄Ti₂ScNbO₁₂. It has a cutoff of 600 eV, mostly the GW potentials, a correction for Pulay stress, and 16 k-points, moved a quarter of a step off Γ. The learned potential PET-MAD relaxed all 3 distinct arrangements of the added and missing atoms. It then searched for distortions from 40 shaken starts, and PBEsol relaxed its lowest 3 minima and went on from the lowest. As the cell repeats, its added Sc and Nb atoms form endless sheets of sites under 4 Å apart. Each functional relaxed the atoms and the lattice itself, and went on downhill wherever a vibration at Γ was unstable, alone or with a strain, whose stiffness was taken from the learned potential. So only distortions with this cell's period were tried. Force constants are by central differences: along all 57 directions in PBEsol, and along the soft and polar ones (16 in r²SCAN+rVV10 and 20 in the LDA) in the others, with PBEsol's between the rest. Optical permittivities and Born charges are by perturbation theory, which VASP doesn't have for meta-GGAs. So each permittivity that is labelled r²SCAN+rVV10 has that functional's structure and forces, but PBEsol's optical part and Born charges on that structure. For fields of 1 MV/cm, the atoms are relaxed at fixed strain under the field's forces on their zero-field Born charges, with the symmetry that the field leaves. Gaps are on a finer mesh through Γ. A hybrid's is for the r²SCAN+rVV10 structure, as PBEsol's gap there plus the hybrid's change from it on a coarse mesh. The dielectric-dependent hybrid is PBE0 with its share of exact exchange set to 1 over PBEsol's mean optical permittivity there.", "definitions": "Permittivities are relative and at fixed strain, for one domain with classical ions at 0 K, and have no part from moving walls, hopping defects or carriers. a, b and c are the conventional axes of the ideal perovskite structure, as this cell deforms them. Where it shears them, values along a, b and c are along the three perpendicular directions that lie nearest to them. A mean is a third of the trace. A numerical range is for every force constant being 0.1 eV/Å² stiffer or softer, and a permittivity is given as over a value where a direction that carries a dipole is too flat to resolve. The permittivity between two fields is the change in electric displacement over the change in field, each applied to the relaxed cell. An axis's soft mode is the lowest transverse vibration that gives at least a tenth of the ions' permittivity along it, or else the one that gives most. Where several give about a tenth, a slight change in the forces can change which that is. A negative frequency is an imaginary one. A polar distortion is one that allows a polarisation which the ions on their ideal sites wouldn't, and may be only a dopant's off-centring. Shifts are from the nearest ideal sites, less the anions' mean shift. Their polarisation has no part from the electrons, and includes that of the atoms that move around a dopant or vacancy, which isn't ferroelectricity. Space groups hold within 0.012 Å, and coordinations are Hoppe's effective ones. A cell's framework is the bonds of the cations on Ti's sites, up to 1.3 times each one's mean length. The cell counts as its phase while it keeps most of the ideal framework's bonds, gains few others, and keeps roughly its shape, so it may be tilted, distorted, or rebuilt around a dopant.", "known_errors": ["Against measurements, where the first method is judged by marks that were set beforehand. In these checks alone, a cell with any polar distortion counts as having a 1/ε of 0, since none of the measured crystals is ferroelectric.", "1/ε of titanates and KTaO₃ at room temperature, in r²SCAN+rVV10, PBEsol and the LDA: 5 values are off by a mean 46%, 61% and 32%, or with signs −43%, −61% and −12% (mark 20%). That misses. Scored again afterwards, with each polar cell's own permittivity: 5 values are off by a mean 36%, 42% and 32%, or with signs −33%, −41% and −12%.", "1/ε of rutile, titanates and BaZrO₃ under 50 K, in r²SCAN+rVV10, PBEsol and the LDA: 6 values are off by a mean 32%, 49% and 31%, or with signs −27%, −49% and −2.7% (mark 20%). That misses.", "1/ε between undoped oxides or their axes, in r²SCAN+rVV10, PBEsol and the LDA: 20 changes are off by 23%, 24% and 26% of their mean size (mark 50%); the sign is right in 20, 20 and 20 of 20 (mark 80%). That passes. Scored again afterwards, with each polar cell's own permittivity: 20 changes are off by 24%, 26% and 26% of their mean size; the sign is right in 20, 19 and 20 of 20.", "1/ε with doping or alloying, in rutile, perovskites and MgO, where Al in rutile has only a sign, in r²SCAN+rVV10, PBEsol and the LDA: 7 changes are off by 132%, 122% and 136% of their mean size (mark 50%); the sign is right in 8, 5 and 7 of 10 (mark 80%). That misses. Scored again afterwards, with each polar cell's own permittivity: 7 changes are off by 62%, 72% and 63% of their mean size; the sign is right in 8, 6 and 7 of 10.", "Whether a crystal, alloy or strained film is ferroelectric when cold, in r²SCAN+rVV10, PBEsol and the LDA: it's right in 17, 15 and 17 of 19 (mark 80%). That passes.", "SrTiO₃'s permittivity between ±1 MV/cm at room temperature, from a fit that is probably extrapolated, and which of two directions in rutile a field lowers more, in r²SCAN+rVV10, PBEsol and the LDA: 1 value is off by 39%, 54% and 17%, or with signs 39%, 54% and 17% (mark 30%); the sign is right in 1, 1 and 1 of 1 (mark 100%). That misses.", "Undoped oxides' soft modes at room temperature, in r²SCAN+rVV10, PBEsol and the LDA: 11 values are off by a mean 17%, 27% and 15%, or with signs −14%, −27% and −9% (mark 15%). That misses.", "Undoped oxides' lattice constants at room temperature, in r²SCAN+rVV10, PBEsol and the LDA: 12 values are off by a mean 0.2%, 0.3% and 1.2%, or with signs −0.2%, −0.3% and −1.2% (mark 0.5%). That passes.", "Undoped oxides' optical permittivity, which for the first method is PBEsol's on its structure, in r²SCAN+rVV10, PBEsol and the LDA: 7 values are off by a mean 15%, 16% and 15%, or with signs 15%, 16% and 15% (mark 10%). That misses.", "Undoped oxides' gaps, mostly optical ones, in HSE06, the dielectric-dependent hybrid, r²SCAN+rVV10, PBEsol and the LDA: 18 values are off by a mean 8%, 6%, 29%, 42% and 40%, or with signs −2.6%, 3.0%, −29%, −42% and −40% (mark 10%); 11 changes are off by 38%, 20%, 38%, 48% and 43% of their mean size (mark 50%); the sign is right in 10, 11, 10, 9 and 10 of 11 (mark 80%). That passes.", "Undoped SrTiO₃ is slightly ferroelectric here in r²SCAN+rVV10 and PBEsol, but not in the LDA, so a change that undoes this can raise its permittivity. The real crystal isn't polar even when cold, because of its ions' quantum motion, which is left out here.", "A ferroelectric cell's permittivity is that of one frozen domain. So a dopant or strain that makes it more polar can lower it here, and yet raise it at room temperature, by bringing the Curie point nearer. No such permittivity has a check against measurements.", "A finer k-mesh moved a soft mode's force constant by up to 0.1 eV/Å² in rutile, anatase and SrTiO₃, which is about 3% of a permittivity of 100, and 30% of one of 1,000. Equivalent axes can differ by as much. Four cases were repeated whole on finer meshes, which moved their gaps by under 1%.", "In the first 63 repeats in Quantum ESPRESSO, with other potentials, PBEsol's 1/ε differed by a median 3%. Soft crystals differed more: KTaO₃'s permittivity was about 330 here and 2,500 there, and BaO's 109 and 75.", "A doped cell is one arrangement, and not an average over them. So the arrangement, and the cell's shape, can decide the sign of a change, and of a trend with the share.", "The learned potential slightly favours polar forms. Of the first 135 cells that were searched again from another seed, two ended lower, by 1 and 4 meV per formula unit. "], "doubts": ["Some of these results are doubtful; see the notes after them."], "static_permittivity_along_a_b_c": {"r²SCAN+rVV10": [109, 108, 165], "PBEsol": [91.7, 79.1, 150], "LDA": [456, 319, 111]}, "mean_static_permittivity": {"r²SCAN+rVV10": 127, "PBEsol": 107, "LDA": 295}, "principal_static_permittivities": {"r²SCAN+rVV10": [85.3, 130, 166], "PBEsol": [71.4, 97.5, 152], "LDA": [102, 315, 468]}, "optical_permittivity_along_a_b_c": {"PBEsol on the r²SCAN+rVV10 structure": [5.49, 5.49, 5.59], "PBEsol": [5.45, 5.44, 5.56], "LDA": [5.6, 5.59, 5.63]}, "along c (the most polarisable axis in PBEsol)": {"static_permittivity's_numerical_range": {"r²SCAN+rVV10": [146, "no upper bound"], "PBEsol": [135, 184], "LDA": [103, 123]}, "permittivity_between_fields_of_±1_MV_per_cm": {"r²SCAN+rVV10": 115, "PBEsol": 117, "LDA": 98.7}, "polarisation_gained_in_each_field_uC_per_cm2": {"r²SCAN+rVV10": [9.35, 10.79], "PBEsol": [8.95, 11.54], "LDA": [8.08, 9.23]}, "energy_stored_in_each_field_J_per_cm3": {"r²SCAN+rVV10": [3.91, 4.37], "PBEsol": [3.94, 5.23], "LDA": [3.76, 3.64]}}, "soft_mode_along_a_b_c_per_cm": {"r²SCAN+rVV10": [92, 92, 84], "PBEsol": [31, 112, 50], "LDA": [31, 63, 104]}, "its_share_of_the_ions'_permittivity": {"r²SCAN+rVV10": [0.19, 0.19, 0.73], "PBEsol": [0.12, 0.1, 0.16], "LDA": [0.24, 0.83, 0.26]}, "the_cell's_lowest_and_highest_optical_vibration_per_cm": {"PBEsol": [31, 818]}, "gap_eV": {"r²SCAN+rVV10": 2.65, "PBEsol": 2.35, "LDA": 2.11, "HSE06": 3.78, "dielectric-dependent hybrid": 3.89}, "dielectric-dependent_hybrid's_share_of_exact_exchange": 0.181, "space_group": {"r²SCAN+rVV10": "P1, with a polar distortion", "PBEsol": "P1, with a polar distortion", "LDA": "P1, with a polar distortion"}, "a_b_c_A": {"r²SCAN+rVV10": [3.945, 3.945, 3.988], "PBEsol": [3.945, 3.941, 3.973], "LDA": [3.899, 3.894, 3.948]}, "angles_deg": {"r²SCAN+rVV10": [89.9, 89.9, 90.0], "PBEsol": [89.9, 89.9, 90.0], "LDA": [89.9, 89.8, 90.0]}, "volume_per_formula_unit_A3": {"r²SCAN+rVV10": 62.06, "PBEsol": 61.76, "LDA": 59.94}, "mean_polar_shift_of_Ti_along_a_b_c_A": {"r²SCAN+rVV10": [-0.059, -0.058, 0.004], "PBEsol": [-0.072, -0.072, 0.012], "LDA": [-0.024, -0.028, 0.002]}, "polarisation_of_the_ions'_shifts_by_formal_charges_uC_per_cm2": {"r²SCAN+rVV10": 7.6, "PBEsol": 9.9, "LDA": 3.6}, "mean_angle_at_the_anions_that_join_octahedra_deg": {"r²SCAN+rVV10": 168.1, "PBEsol": 166.0, "LDA": 166.3}, "what_explains_them_in_r²SCAN+rVV10": {"by_element": {"Sr": {"mean_bond_A": 2.733, "shortest_bond_A": 2.555, "coordination": 10.5, "largest_shift_A": 0.1, "mean_PBEsol_born_charge_along_a_b_c_e": [2.5, 2.5, 2.61]}, "Ti": {"mean_bond_A": 1.954, "shortest_bond_A": 1.892, "coordination": 5.8, "largest_shift_A": 0.09, "mean_PBEsol_born_charge_along_a_b_c_e": [6.73, 6.73, 6.48]}, "Sc": {"mean_bond_A": 2.076, "shortest_bond_A": 2.07, "coordination": 6.0, "largest_shift_A": 0.02, "mean_PBEsol_born_charge_along_a_b_c_e": [4.95, 4.96, 5.23]}, "Nb": {"mean_bond_A": 1.977, "shortest_bond_A": 1.957, "coordination": 6.0, "largest_shift_A": 0.02, "mean_PBEsol_born_charge_along_a_b_c_e": [7.09, 7.1, 8.0]}, "O": {"largest_shift_A": 0.45, "mean_PBEsol_born_charge_along_a_b_c_e": [-2.96, -2.96, -3.05]}}, "framework's_bonds": {"ideal": 24, "lost": 0, "new": 0}, "valence_edge": {"over_the_mean_potential_at_the_oxygen_cores_eV": 121.97, "elements'_shares": {"O": 0.97}}, "conduction_edge": {"over_the_mean_potential_at_the_oxygen_cores_eV": 124.62, "elements'_shares": {"Ti": 0.92, "O": 0.06}}}, "changes": {"from": "perovskite SrTiO₃, stress-free", "1000 over the mean static permittivity": {"r²SCAN+rVV10": 6.4, "PBEsol": 6.3, "LDA": 1.9, "methods_agree_on_the_sign": "yes"}, "the permittivity between fields of ±1 MV/cm along the most polarisable axis": {"r²SCAN+rVV10": -124.0, "PBEsol": -150.0, "LDA": -96.3, "methods_agree_on_the_sign": "yes"}, "the gap, in eV": {"r²SCAN+rVV10": 0.27, "PBEsol": 0.23, "LDA": 0.13, "HSE06": 0.29, "dielectric-dependent hybrid": 0.47, "methods_agree_on_the_sign": "yes"}}, "r²SCAN+rVV10_structure": {"cell_A": [[3.946, 3.945, 0.004], [3.944, -3.944, 0.0], [-0.004, -0.005, -7.976]], "fractional_positions": {"Sr": "0.9952 0.9981 0.5103; 0.9979 0.0016 0.9893; 0.4938 0.5008 0.5100; 0.4958 0.4993 0.9892", "Ti": "0.9877 0.4993 0.7500; 0.4895 0.0005 0.7493", "Sc": "0.9996 0.5002 0.2500", "Nb": "0.4999 0.0001 0.2495", "O": "0.0049 0.5109 0.5105; 0.0081 0.4891 0.9897; 0.2691 0.2584 0.7443; 0.5057 0.9895 0.5028; 0.2041 0.1885 0.2560; 0.5005 0.0104 0.9976; 0.2450 0.7654 0.7541; 0.3121 0.7038 0.2460; 0.7644 0.2364 0.7462; 0.7402 0.7389 0.7560; 0.6891 0.2973 0.2544; 0.7975 0.8116 0.2447"}}, "notes_on_the_results": {"doubts": ["In r²SCAN+rVV10 a vibration that carries a dipole is so soft that the static permittivity along c (the most polarisable axis in PBEsol) is uncertain by more than 20%.", "The functionals differ more than twofold on the polarisation of its ions' shifts, so their static permittivities are for different states.", "In r²SCAN+rVV10, PBEsol and the LDA the cell is polar, so its permittivity may be a frozen ferroelectric's, and far from that at room temperature."]}, "run_times": ["a search with the learned potential PET-MAD (20 atoms): 176 s on 16 vCPUs (AMD EPYC).", "PBEsol relaxation in VASP, 4 runs (20 atoms): 219 to 636 s each on 16 vCPUs (AMD EPYC, Intel Xeon).", "PBEsol forces on displaced atoms in VASP, 7 runs (20 atoms): 646 to 1,635 s each on 16 vCPUs (AMD EPYC, Intel Xeon).", "r²SCAN+rVV10 relaxation in VASP, 2 runs (20 atoms): 892 to 1,291 s each on 16 vCPUs (AMD EPYC).", "PBEsol permittivity and Born charges by perturbation theory in VASP, 2 runs (20 atoms): 562 to 810 s each on 16 vCPUs (AMD EPYC).", "r²SCAN+rVV10 forces on displaced atoms in VASP, 7 runs (20 atoms): 523 to 994 s each on 16 vCPUs (AMD EPYC, Intel Xeon).", "r²SCAN+rVV10 relaxation under constant forces in VASP, 5 runs (20 atoms): 729 to 1,372 s each on 16 vCPUs (AMD EPYC).", "r²SCAN+rVV10 levels on a fine mesh in VASP (20 atoms): 380 s on 16 vCPUs (AMD EPYC).", "PBEsol relaxation under constant forces in VASP, 2 runs (20 atoms): 358 to 552 s each on 16 vCPUs (AMD EPYC, Intel Xeon).", "PBEsol levels on a fine mesh in VASP, 2 runs (20 atoms): 202 to 238 s each on 16 vCPUs (AMD EPYC).", "LDA relaxation in VASP (20 atoms): 558 s on 16 vCPUs (AMD EPYC).", "LDA forces on displaced atoms in VASP, 4 runs (20 atoms): 130 to 833 s each on 16 vCPUs (AMD EPYC, Intel Xeon).", "LDA permittivity and Born charges by perturbation theory in VASP (20 atoms): 550 s on 16 vCPUs (Intel Xeon).", "LDA relaxation under constant forces in VASP, 2 runs (20 atoms): 280 to 466 s each on 16 vCPUs (AMD EPYC, Intel Xeon).", "LDA levels on a fine mesh in VASP (20 atoms): 165 s on 16 vCPUs (AMD EPYC).", "HSE06 single point in VASP (20 atoms): 266 s on 32 vCPUs (Intel Xeon).", "dielectric-dependent hybrid single point in VASP (20 atoms): 410 s on 32 vCPUs (AMD EPYC)."]}